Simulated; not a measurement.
{"formula": "Zr3Sn", "space_group": "Pm-3n", "property": "a calculation that gave no result", "of": {"calculation": "the spins' linear response", "settings": {"transition": "Curie", "functional": "r2SCAN"}}, "method": {"name": "the spins' linear response, for the crystal as relaxed in r²SCAN", "program": "dft"}, "caution": "The crystal's structure or ground state is in some doubt; see the notes after the results.", "structure": {"cell": {"a": 5.637}, "sites": [["Zr", "6c", 0.25, 0, 0.5], ["Sn", "2a", 0, 0, 0]], "relaxed_in": "r²SCAN", "starting_structure": "a calculated one from the Materials Project"}, "ground_state": {"method": "r²SCAN", "program": "dft", "energy_above_hull_meV_per_atom": 24, "magnetic_order": "ferromagnetic"}, "notes_on_the_results": {"notes": ["The calculation in r²SCAN gave no ordering temperature. In this calculation the moments die, so there is nothing to couple.", "The remaining notes are on the crystal's structure and ground state.", "DFT often gives a metal weak moments that the real one lacks, so this one's may not be real."]}, "run_times": {"this_calculation": ["r²SCAN single point (8 atoms, 5×5×5 k-mesh, spin-polarised, light settings): 6 s on 4 vCPUs (Intel Xeon)."]}}